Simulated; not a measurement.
{"series": "Fluorite oxides with 2 Nd on cation sites and 1 anion vacancy, in a cell of 32 formula units, stress-free", "what_changes": "the host", "about": "These values are gathered from the members' own records, and the series may have further members that aren't given here. A pair of members is compared in the methods that have both. The methods disagree on it if two put it in opposite orders, each by more than any stated margin, and it's otherwise too close to tell if one is within that margin. Signs are counted likewise. A percentage is null where the mean size is within the margin. Agreement between methods doesn't show that they're right.", "quantities": [{"quantity": "the monoclinic (P2₁/c) phase's energy over the polar phase's, in meV per formula unit", "methods_and_checks": ["DFT, from structures that the learned potential PET-MAD proposed. Each semilocal functional has its own relaxations, and any other method is a single point on those of r²SCAN+rVV10. The nearest checks against measurements follow, for r²SCAN+rVV10. The tetragonal phase's energy over the monoclinic's at 0 K, against the heats of that change in hot HfO2 and ZrO2: 28% too high on 2 values (mark 30%); the change is 98% off. This missed our marks. Whether the dopants with which one lab found a high remanent polarisation (Y, La, Sr, Ba, Nd, Sm and Er) favour polar over monoclinic HfO2, at 6.25%, more than those with a low one (Al, Ga, In, Mg, Co and Ni): 42 of 42 pairs go the right way. This met our marks. The order within either group wasn't tested. Which way HfO2's phases move with more Y, Sr, Ba, Mg or Ce, against experiment: 5 of 6 go the right way. This met our marks. The wrong one is Mg's."], "members": [{"member": "HfO2", "r²SCAN+rVV10": -21.0, "r²SCAN": -37.2, "PBEsol": -37.8, "LDA": -26.2, "HSE06": -45.6}, {"member": "ZrO2", "r²SCAN+rVV10": -13.6, "r²SCAN": -28.4, "PBEsol": -31.5, "LDA": -18.4, "HSE06": -39.4}], "agreement": {"margin": 2.0, "all methods": {"on_each_member's_sign": {"agree": 2, "disagree": 0}, "on_each_pair's_order": {"agree": 1, "disagree": 0}}, "r²SCAN against r²SCAN+rVV10": {"on_each_member's_sign": {"agree": 2, "disagree": 0}, "on_each_pair's_order": {"agree": 1, "disagree": 0}, "mean_difference": -15.5, "mean_absolute_difference_as_percent_of_the_mean_size": 89.6, "mean_absolute_difference_in_changes_between_members_as_percent_of_their_mean_size": 18.9}, "PBEsol against r²SCAN+rVV10": {"on_each_member's_sign": {"agree": 2, "disagree": 0}, "on_each_pair's_order": {"agree": 1, "disagree": 0}, "mean_difference": -17.3, "mean_absolute_difference_as_percent_of_the_mean_size": 100.3, "mean_absolute_difference_in_changes_between_members_as_percent_of_their_mean_size": 14.9}, "LDA against r²SCAN+rVV10": {"on_each_member's_sign": {"agree": 2, "disagree": 0}, "on_each_pair's_order": {"agree": 1, "disagree": 0}, "mean_difference": -5.0, "mean_absolute_difference_as_percent_of_the_mean_size": 28.9, "mean_absolute_difference_in_changes_between_members_as_percent_of_their_mean_size": 5.4}, "HSE06 against r²SCAN+rVV10": {"on_each_member's_sign": {"agree": 2, "disagree": 0}, "on_each_pair's_order": {"agree": 1, "disagree": 0}, "mean_difference": -25.2, "mean_absolute_difference_as_percent_of_the_mean_size": 145.7, "mean_absolute_difference_in_changes_between_members_as_percent_of_their_mean_size": 16.2}}}, {"quantity": "the tetragonal (P4₂/nmc) phase's energy over the polar phase's, in meV per formula unit", "methods_and_checks": ["DFT, from structures that the learned potential PET-MAD proposed. Each semilocal functional has its own relaxations, and any other method is a single point on those of r²SCAN+rVV10. The nearest checks against measurements follow, for r²SCAN+rVV10. The tetragonal phase's energy over the monoclinic's at 0 K, against the heats of that change in hot HfO2 and ZrO2: 28% too high on 2 values (mark 30%); the change is 98% off. This missed our marks. Whether the dopants with which one lab found a high remanent polarisation (Y, La, Sr, Ba, Nd, Sm and Er) favour polar over monoclinic HfO2, at 6.25%, more than those with a low one (Al, Ga, In, Mg, Co and Ni): 42 of 42 pairs go the right way. This met our marks. The order within either group wasn't tested. Which way HfO2's phases move with more Y, Sr, Ba, Mg or Ce, against experiment: 5 of 6 go the right way. This met our marks. The wrong one is Mg's."], "members": [{"member": "HfO2", "note": "Its own record lists a doubt. The cell that is listed as tetragonal is so only on average. It has distorted with the cell's own period, and only 50% of the Hf and Zr that could have eight bonds keep them. An undistorted tetragonal phase would lie higher.", "r²SCAN+rVV10": 31.6, "r²SCAN": 33.4, "PBEsol": 27.3, "LDA": 20.4, "HSE06": 27.3}, {"member": "ZrO2", "r²SCAN+rVV10": -0.5, "r²SCAN": 4.4, "PBEsol": -2.4, "LDA": -21.0, "HSE06": 4.3}], "agreement": {"margin": 2.0, "all methods": {"on_each_member's_sign": {"agree": 1, "disagree": 1}, "on_each_pair's_order": {"agree": 1, "disagree": 0}}, "r²SCAN against r²SCAN+rVV10": {"on_each_member's_sign": {"agree": 1, "disagree": 0, "too_close_to_tell": 1}, "on_each_pair's_order": {"agree": 1, "disagree": 0}, "mean_difference": 3.35, "mean_absolute_difference_as_percent_of_the_mean_size": 20.9, "mean_absolute_difference_in_changes_between_members_as_percent_of_their_mean_size": 9.7}, "PBEsol against r²SCAN+rVV10": {"on_each_member's_sign": {"agree": 1, "disagree": 0, "too_close_to_tell": 1}, "on_each_pair's_order": {"agree": 1, "disagree": 0}, "mean_difference": -3.1, "mean_absolute_difference_as_percent_of_the_mean_size": 19.3, "mean_absolute_difference_in_changes_between_members_as_percent_of_their_mean_size": 7.5}, "LDA against r²SCAN+rVV10": {"on_each_member's_sign": {"agree": 1, "disagree": 0, "too_close_to_tell": 1}, "on_each_pair's_order": {"agree": 1, "disagree": 0}, "mean_difference": -15.9, "mean_absolute_difference_as_percent_of_the_mean_size": 98.8, "mean_absolute_difference_in_changes_between_members_as_percent_of_their_mean_size": 29.0}, "HSE06 against r²SCAN+rVV10": {"on_each_member's_sign": {"agree": 1, "disagree": 0, "too_close_to_tell": 1}, "on_each_pair's_order": {"agree": 1, "disagree": 0}, "mean_difference": 0.25, "mean_absolute_difference_as_percent_of_the_mean_size": 28.3, "mean_absolute_difference_in_changes_between_members_as_percent_of_their_mean_size": 28.3}}}, {"quantity": "the polar phase's gap, in eV", "methods_and_checks": ["DFT, from structures that the learned potential PET-MAD proposed. Each semilocal functional has its own relaxations, and any other method is a single point on those of r²SCAN+rVV10. The gap counts a defect's level. The nearest checks against measurements follow. The HSE06 gap, against a film of Hf0.5Zr0.5O2: 6% too high on 1 value (mark 10%). This met our marks."], "members": [{"member": "HfO2", "r²SCAN+rVV10": 3.86, "r²SCAN": 3.92, "PBEsol": 3.42, "LDA": 3.38, "HSE06": 4.94}, {"member": "ZrO2", "r²SCAN+rVV10": 3.75, "r²SCAN": 3.8, "PBEsol": 3.33, "LDA": 3.3, "HSE06": 4.82}], "agreement": {"margin": 0.03, "all methods": {"on_each_member's_sign": {"agree": 2, "disagree": 0}, "on_each_pair's_order": {"agree": 1, "disagree": 0}}, "r²SCAN against r²SCAN+rVV10": {"on_each_member's_sign": {"agree": 2, "disagree": 0}, "on_each_pair's_order": {"agree": 1, "disagree": 0}, "mean_difference": 0.055, "mean_absolute_difference_as_percent_of_the_mean_size": 1.4, "mean_absolute_difference_in_changes_between_members_as_percent_of_their_mean_size": 9.1}, "PBEsol against r²SCAN+rVV10": {"on_each_member's_sign": {"agree": 2, "disagree": 0}, "on_each_pair's_order": {"agree": 1, "disagree": 0}, "mean_difference": -0.43, "mean_absolute_difference_as_percent_of_the_mean_size": 11.3, "mean_absolute_difference_in_changes_between_members_as_percent_of_their_mean_size": 18.2}, "LDA against r²SCAN+rVV10": {"on_each_member's_sign": {"agree": 2, "disagree": 0}, "on_each_pair's_order": {"agree": 1, "disagree": 0}, "mean_difference": -0.465, "mean_absolute_difference_as_percent_of_the_mean_size": 12.2, "mean_absolute_difference_in_changes_between_members_as_percent_of_their_mean_size": 27.3}, "HSE06 against r²SCAN+rVV10": {"on_each_member's_sign": {"agree": 2, "disagree": 0}, "on_each_pair's_order": {"agree": 1, "disagree": 0}, "mean_difference": 1.08, "mean_absolute_difference_as_percent_of_the_mean_size": 28.3, "mean_absolute_difference_in_changes_between_members_as_percent_of_their_mean_size": 9.1}}}, {"quantity": "the barrier to uniform reversal by the tetragonal structure, in meV per formula unit", "methods_and_checks": ["DFT, from structures that the learned potential PET-MAD proposed. Each semilocal functional has its own relaxations, and any other method is a single point on those of r²SCAN+rVV10. A barrier is its top over the starting state, so it leaves out the larger climb from any lower structure on the way. Barriers have no measured values. The nearest checks against measurements follow, for r²SCAN+rVV10. The steepest slope of a uniform reversal's energy against its polarisation, on the route where it's least, against the coercive fields along c of (111) HfO2 films with Ce, Y or Zr: 7.7 times as large on 5 values (mark 50%). This missed our marks. Films switch by nuclei and moving walls."], "members": [{"member": "HfO2", "r²SCAN+rVV10": 57.2, "r²SCAN": 57.8, "PBEsol": 51.1, "LDA": 49.6, "HSE06": 50.2}, {"member": "ZrO2", "r²SCAN+rVV10": 40.4, "r²SCAN": 39.9, "PBEsol": 37.6, "LDA": 35.9, "HSE06": 38.8}], "agreement": {"margin": 2.0, "all methods": {"on_each_member's_sign": {"agree": 2, "disagree": 0}, "on_each_pair's_order": {"agree": 1, "disagree": 0}}, "r²SCAN against r²SCAN+rVV10": {"on_each_member's_sign": {"agree": 2, "disagree": 0}, "on_each_pair's_order": {"agree": 1, "disagree": 0}, "mean_difference": 0.05, "mean_absolute_difference_as_percent_of_the_mean_size": 1.1, "mean_absolute_difference_in_changes_between_members_as_percent_of_their_mean_size": 6.5}, "PBEsol against r²SCAN+rVV10": {"on_each_member's_sign": {"agree": 2, "disagree": 0}, "on_each_pair's_order": {"agree": 1, "disagree": 0}, "mean_difference": -4.45, "mean_absolute_difference_as_percent_of_the_mean_size": 9.1, "mean_absolute_difference_in_changes_between_members_as_percent_of_their_mean_size": 19.6}, "LDA against r²SCAN+rVV10": {"on_each_member's_sign": {"agree": 2, "disagree": 0}, "on_each_pair's_order": {"agree": 1, "disagree": 0}, "mean_difference": -6.05, "mean_absolute_difference_as_percent_of_the_mean_size": 12.4, "mean_absolute_difference_in_changes_between_members_as_percent_of_their_mean_size": 18.5}, "HSE06 against r²SCAN+rVV10": {"on_each_member's_sign": {"agree": 2, "disagree": 0}, "on_each_pair's_order": {"agree": 1, "disagree": 0}, "mean_difference": -4.3, "mean_absolute_difference_as_percent_of_the_mean_size": 8.8, "mean_absolute_difference_in_changes_between_members_as_percent_of_their_mean_size": 32.1}}}, {"quantity": "the barrier to uniform reversal across the cation planes, in meV per formula unit", "methods_and_checks": ["DFT, from structures that the learned potential PET-MAD proposed. Each semilocal functional has its own relaxations, and any other method is a single point on those of r²SCAN+rVV10. A barrier is its top over the starting state, so it leaves out the larger climb from any lower structure on the way. Barriers have no measured values. The nearest checks against measurements follow, for r²SCAN+rVV10. The steepest slope of a uniform reversal's energy against its polarisation, on the route where it's least, against the coercive fields along c of (111) HfO2 films with Ce, Y or Zr: 7.7 times as large on 5 values (mark 50%). This missed our marks. Films switch by nuclei and moving walls."], "members": [{"member": "HfO2", "r²SCAN+rVV10": 155.0, "r²SCAN": 166.2, "PBEsol": 154.9, "LDA": 152.6, "HSE06": 181.9}, {"member": "ZrO2", "r²SCAN+rVV10": 125.1, "r²SCAN": 136.1, "PBEsol": 127.9, "LDA": 126.1, "HSE06": 154.6}], "agreement": {"margin": 2.0, "all methods": {"on_each_member's_sign": {"agree": 2, "disagree": 0}, "on_each_pair's_order": {"agree": 1, "disagree": 0}}, "r²SCAN against r²SCAN+rVV10": {"on_each_member's_sign": {"agree": 2, "disagree": 0}, "on_each_pair's_order": {"agree": 1, "disagree": 0}, "mean_difference": 11.1, "mean_absolute_difference_as_percent_of_the_mean_size": 7.9, "mean_absolute_difference_in_changes_between_members_as_percent_of_their_mean_size": 0.7}, "PBEsol against r²SCAN+rVV10": {"on_each_member's_sign": {"agree": 2, "disagree": 0}, "on_each_pair's_order": {"agree": 1, "disagree": 0}, "mean_difference": 1.35, "mean_absolute_difference_as_percent_of_the_mean_size": 1.0, "mean_absolute_difference_in_changes_between_members_as_percent_of_their_mean_size": 9.7}, "LDA against r²SCAN+rVV10": {"on_each_member's_sign": {"agree": 2, "disagree": 0}, "on_each_pair's_order": {"agree": 1, "disagree": 0}, "mean_difference": -0.7, "mean_absolute_difference_as_percent_of_the_mean_size": 1.2, "mean_absolute_difference_in_changes_between_members_as_percent_of_their_mean_size": 11.4}, "HSE06 against r²SCAN+rVV10": {"on_each_member's_sign": {"agree": 2, "disagree": 0}, "on_each_pair's_order": {"agree": 1, "disagree": 0}, "mean_difference": 28.2, "mean_absolute_difference_as_percent_of_the_mean_size": 20.1, "mean_absolute_difference_in_changes_between_members_as_percent_of_their_mean_size": 8.7}}}, {"quantity": "the barrier on the lowest free path found, in meV per formula unit", "methods_and_checks": ["DFT, from structures that the learned potential PET-MAD proposed. Each semilocal functional has its own relaxations, and any other method is a single point on those of r²SCAN+rVV10. A barrier is its top over the starting state, so it leaves out the larger climb from any lower structure on the way. On a free path the rows of atoms needn't reverse in step, so its barrier depends on the cell's size. The main method is r²SCAN+rVV10. The other methods have only the saddle that is highest in the main one. Barriers have no measured values. The nearest checks against measurements follow, for r²SCAN+rVV10. The steepest slope of a uniform reversal's energy against its polarisation, on the route where it's least, against the coercive fields along c of (111) HfO2 films with Ce, Y or Zr: 7.7 times as large on 5 values (mark 50%). This missed our marks. Films switch by nuclei and moving walls."], "members": [{"member": "HfO2", "r²SCAN+rVV10": 46.5, "r²SCAN": 52.0, "PBEsol": 47.7, "LDA": 45.3}, {"member": "ZrO2", "r²SCAN+rVV10": 28.7, "r²SCAN": 27.8, "PBEsol": 27.2, "LDA": 24.2, "HSE06": 26.7}]}, {"quantity": "the polarisation that reverses by the tetragonal structure, in μC/cm²", "methods_and_checks": ["DFT, from structures that the learned potential PET-MAD proposed. Each semilocal functional has its own relaxations, and any other method is a single point on those of r²SCAN+rVV10. The nearest checks against measurements follow, for r²SCAN+rVV10. The polarisation by the tetragonal route, against spontaneous ones inferred from Y-doped HfO2 films: 12% off on 3 values (mark 20%). This met our marks. That polarisation, against √3 times the remanent one of (111) HfO2 films with Ce, Y or Zr: 2.1 times as large on 5 values (mark 20%); the changes are 46% off; 2 of 2 go the right way. This missed our marks. A remanent value counts only the part of a film that is polar and switches."], "members": [{"member": "HfO2", "r²SCAN+rVV10": 48.6, "r²SCAN": 46.7, "PBEsol": 48.8, "LDA": 51.0}, {"member": "ZrO2", "r²SCAN+rVV10": 46.8, "r²SCAN": 45.0, "PBEsol": 47.6, "LDA": 48.4}], "agreement": {"margin": 0.3, "all methods": {"on_each_member's_sign": {"agree": 2, "disagree": 0}, "on_each_pair's_order": {"agree": 1, "disagree": 0}}, "r²SCAN against r²SCAN+rVV10": {"on_each_member's_sign": {"agree": 2, "disagree": 0}, "on_each_pair's_order": {"agree": 1, "disagree": 0}, "mean_difference": -1.85, "mean_absolute_difference_as_percent_of_the_mean_size": 3.9, "mean_absolute_difference_in_changes_between_members_as_percent_of_their_mean_size": 5.6}, "PBEsol against r²SCAN+rVV10": {"on_each_member's_sign": {"agree": 2, "disagree": 0}, "on_each_pair's_order": {"agree": 1, "disagree": 0}, "mean_difference": 0.5, "mean_absolute_difference_as_percent_of_the_mean_size": 1.0, "mean_absolute_difference_in_changes_between_members_as_percent_of_their_mean_size": 33.3}, "LDA against r²SCAN+rVV10": {"on_each_member's_sign": {"agree": 2, "disagree": 0}, "on_each_pair's_order": {"agree": 1, "disagree": 0}, "mean_difference": 2.0, "mean_absolute_difference_as_percent_of_the_mean_size": 4.2, "mean_absolute_difference_in_changes_between_members_as_percent_of_their_mean_size": 44.4}}}, {"quantity": "the polarisation that reverses across the cation planes, in μC/cm²", "methods_and_checks": ["DFT, from structures that the learned potential PET-MAD proposed. Each semilocal functional has its own relaxations, and any other method is a single point on those of r²SCAN+rVV10. The nearest checks against measurements follow, for r²SCAN+rVV10. The polarisation by the tetragonal route, against spontaneous ones inferred from Y-doped HfO2 films: 12% off on 3 values (mark 20%). This met our marks. That polarisation, against √3 times the remanent one of (111) HfO2 films with Ce, Y or Zr: 2.1 times as large on 5 values (mark 20%); the changes are 46% off; 2 of 2 go the right way. This missed our marks. A remanent value counts only the part of a film that is polar and switches."], "members": [{"member": "HfO2", "r²SCAN+rVV10": 66.5, "r²SCAN": 67.9, "PBEsol": 66.7, "LDA": 66.3}, {"member": "ZrO2", "r²SCAN+rVV10": 65.7, "r²SCAN": 67.3, "PBEsol": 66.0, "LDA": 66.0}], "agreement": {"margin": 0.3, "all methods": {"on_each_member's_sign": {"agree": 2, "disagree": 0}, "on_each_pair's_order": {"agree": 0, "disagree": 0, "too_close_to_tell": 1}}, "r²SCAN against r²SCAN+rVV10": {"on_each_member's_sign": {"agree": 2, "disagree": 0}, "on_each_pair's_order": {"agree": 1, "disagree": 0}, "mean_difference": 1.5, "mean_absolute_difference_as_percent_of_the_mean_size": 2.3, "mean_absolute_difference_in_changes_between_members_as_percent_of_their_mean_size": 25.0}, "PBEsol against r²SCAN+rVV10": {"on_each_member's_sign": {"agree": 2, "disagree": 0}, "on_each_pair's_order": {"agree": 1, "disagree": 0}, "mean_difference": 0.25, "mean_absolute_difference_as_percent_of_the_mean_size": 0.4, "mean_absolute_difference_in_changes_between_members_as_percent_of_their_mean_size": 12.5}, "LDA against r²SCAN+rVV10": {"on_each_member's_sign": {"agree": 2, "disagree": 0}, "on_each_pair's_order": {"agree": 0, "disagree": 0, "too_close_to_tell": 1}, "mean_difference": 0.05, "mean_absolute_difference_as_percent_of_the_mean_size": 0.4, "mean_absolute_difference_in_changes_between_members_as_percent_of_their_mean_size": 62.5}}}]}